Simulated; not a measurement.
{"formula": "Li2B4O7", "space_group": "I4_1cd", "property": "the electronic and static permittivities, Born charges and optical vibrations at Γ", "method": {"name": "the dielectric response, starting from the crystal as relaxed in HSE06+D3", "program": "our DFT code", "run_in": "HSE06+D3", "as_run": ["Our DFT code calculated the response to a field and the vibrations at Γ by perturbation theory in HSE06+D3, for the relaxed crystal. The force constants come from a coarser k-mesh than usual, and are corrected by the change that r²SCAN shows between the two."], "by_quantity": ["birefringence: HSE06+D3, of the electrons alone, at long wavelengths; in size", "refractive index: HSE06+D3, of the electrons alone, at long wavelengths"], "in_general": "Perturbation theory gives the electronic permittivity and, except in most magnets, the Born charges. Where it can't take the ground state's functional, another stands in. Harmonic vibrations give the ions' part. Against measurements, r²SCAN's electronic permittivity was typically 5% off (HSE06's 2%), at worst 31% high or 66% low, and the top frequency 3%. Across 120 crystals, r²SCAN's static permittivity was typically 4% off below 20, and 21% above. Our DFT code gives the electrons' response and force constants. A repeat uses VASP. Our own scripts take slopes where runs give only forces or Berry phases, impose symmetry and sum rules, find the modes, and apply Gonze and Lee's formulas."}, "notes": ["Our DFT code calculated the response to a field and the vibrations at Γ by perturbation theory in HSE06+D3, for the relaxed crystal. The force constants come from a coarser k-mesh than usual, and are corrected by the change that r²SCAN shows between the two."], "structure": {"cell": {"a": 9.383, "c": 10.305}, "sites": [["Li", "16b", 0.1548, 0.1705, 0], ["B", "16b", 0.0533, 0.1124, 0.7384], ["B", "16b", 0.0868, 0.3319, 0.6071], ["O", "8a", 0, 0, 0.1573], ["O", "16b", 0.0569, 0.3434, 0.0872], ["O", "16b", 0.0672, 0.1787, 0.3117], ["O", "16b", 0.1385, 0.2184, 0.6721]], "relaxed_in": "HSE06+D3", "starting_structure": "a measured one from the Crystallography Open Database"}, "values": {"electronic_permittivity": 2.49, "static_permittivity": 6.3, "refractive_index": 1.577, "birefringence": 0.056, "lowest_optical_vibration_at_Γ_in_cm⁻¹": 108, "highest_vibration_at_Γ_without_the_longitudinal_shift_in_cm⁻¹": 1540, "highest_vibration_at_Γ_with_the_longitudinal_shift_in_cm⁻¹": 1540}, "notes_on_the_results": {"notes": ["Electronic permittivity ε∞, with the ions held: 2.55 in the plane of a and b and 2.37 along c, with a mean of 2.49. Well below the gap and above the vibrations, the mean gives a refractive index of 1.577, and the birefringence is 0.056, with the lower index for a field along c.", "Born charges in e, as means over directions, with their range over an element's sites: Li +1.12, B +2.05 to +2.35, O −1.61 to −1.56.", "Static permittivity, with the ions free and the cell held: 6.50 in the plane of a and b and 6.05 along c, with a mean of 6.35. Of the 3.86 that the ions add to the mean, 0.45 comes from the vibration at 132 cm⁻¹ (kinetic energy 74% O, 15% B and 12% Li) and 0.44 from that at 211 cm⁻¹ (56% Li and 42% O). The polar vibrations' mean frequency, weighted by what each adds and taken over inverse squares, is 246 cm⁻¹. That leaves out those under 132 cm⁻¹, which together add only 0.05.", "Optical vibrations at Γ, without the longitudinal shift, run from 108 to 1540 cm⁻¹, and number 153. The lowest one's kinetic energy is 70% O and 28% B, and the highest one's 68% B and 32% O. With the field that a long polar wave brings, the polar vibrations reach 1528 cm⁻¹ at most, so the highest frequency is still the 1540 of one that isn't polar."]}, "run_times": {"this_calculation": ["Our DFT code, HSE06+D3 DFPT Γ-point phonons with their ground state (52 atoms, 2×2×2 k-mesh): 43 min on 16 vCPUs (AMD EPYC).", "Our DFT code, r²SCAN DFPT Γ-point phonons with their ground state, 2 runs (52 atoms): 13 min (2×2×2 k-mesh) and 16 min (3×3×3 k-mesh) on 16 vCPUs (Intel Xeon).", "Our DFT code, HSE06 single point (52 atoms, 2×2×2 k-mesh): 35 s on 16 vCPUs (AMD EPYC).", "Our DFT code, HSE06 DFPT permittivity and Born charges with their ground state (52 atoms, 2×2×2 k-mesh): 6.2 min on 16 vCPUs (Intel Xeon).", "Together these used 21 vCPU-hours."]}}